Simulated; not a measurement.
{"formula": "V2MnCoIr2Al2", "space_group": "P-4m2", "property": "magnetocrystalline anisotropy and orbital moments", "method": {"name": "r²SCAN with spin–orbit coupling, in the projected form, by second variation, summed by tetrahedra, without the spins' canting", "program": "dft", "known_error": "On 20 ferromagnetic metals in our tests, given their measured structures and orders, it had the measured easy direction for 16 and the anisotropy constant within a factor of two for 10, but another order can reverse its sign. r²SCAN has no unique form for spins that can tilt. On 60 random magnets with small cells, in the DFT code but with smearing, older PAW data and coarser k-meshes, the spin–orbit part in its multicollinear form, which we trust less, differed from the projected form's by a median of 21%, and had the other sign for 6."}, "notes": ["In the calculated order, spins are opposed in all of the Mn–V pairs at 2.56 Å and in none of the Co–V pairs at 2.60 Å. The real crystal's pattern can be another.", "With so heavy an element, second variation can be a third off a self-consistent result.", "The anisotropy is for 0 K, and includes the dipolar energy. We haven't tested the orbital moments against measurements.", "An element's sites are numbered as they come in the structure.", "The remaining notes are on the crystal's structure and ground state.", "r²SCAN puts the magnetic metals Cr, Fe and Co too low in energy beside many of their compounds, so one that has been made can seem unstable, most of all where that element is among its competing phases.", "r²SCAN can give a metal moments that are too large, or that the real one lacks, and can choose the wrong order."], "caution": "The crystal's structure or ground state is in some doubt; see the notes after the results.", "values": {"anisotropy_constant_MJ_per_m3": -2.54, "anisotropy_energy_meV_per_magnetic_atom": -0.42, "easy_plane_at_right_angles_to": "c", "direction_is_clear_of_the_k_point_error": true, "orbital_moments_μB": {"spins along c": {"V": -0.002, "Mn": 0.031, "Co": 0.024, "Ir1": 0.051, "Ir2": -0.019}, "spins along a": {"V": 0.009, "Mn": 0.015, "Co": 0.028, "Ir1": 0.046, "Ir2": -0.033}}}, "structure": {"cell": {"a": 4.208, "c": 5.967}, "sites": [["V", "2g", 0, 0.5, 0.2454], ["Mn", "1a", 0, 0, 0], ["Co", "1c", 0.5, 0.5, 0.5], ["Ir", "1b", 0.5, 0.5, 0], ["Ir", "1d", 0, 0, 0.5], ["Al", "2g", 0, 0.5, 0.739]], "relaxed_in": "r²SCAN", "starting_structure": "a calculated one from the Open Quantum Materials Database"}, "ground_state": {"method": "r²SCAN", "program": "dft", "energy_above_hull_meV_per_atom": 44, "magnetic_order": "ferrimagnetic", "kind_of_order_is_decided_in_this_method": false}, "notes_on_the_results": {"notes": ["Spin–orbit coupling is added to the collinear state by second variation. In r²SCAN the spin moments within atomic spheres are V 0.94, Mn −3.00, Co 1.58, Ir1 −0.18, Ir2 0.04 μB. The magnetic atoms are taken to be those of V, Mn and Co.", "The spins lie in the plane at right angles to c. Along c they cost 0.42 meV per magnetic atom more, so K = −2.54 MJ/m³, to within about 0.12 from the k-points and how they are summed.", "In meV per magnetic atom, the energy along a less that along c is made of −0.40 from spin–orbit coupling in second variation with smearing, −0.01 from removing the smearing and −0.01 from the dipolar fields between the atoms (without a sample's shape). Half the change in each element's spin–orbit energy is V −0.01, Mn −0.01, Co +0.01, Ir −0.38, Al +0.00. That splits what two elements cause together equally between them, and would add up to the first part if second order were exact.", "Orbital moments are means over a site's atoms, projected on orthogonalised (Löwdin) atomic orbitals, in second variation, and positive where parallel to the atom's spin.", "The dipolar part is summed over the spin density of the run without spin–orbit coupling. It leaves out each atom's field on itself, taking an atom to be all the points that lie nearest to it.", "In its projected form, r²SCAN sees the spin density only along the direction that is being tested, so a tilt of the spins away from that direction has no exchange field. Symmetry lets the spins cant when they lie along some of these directions. The projected form leaves out the energy of that canting, which can exceed the whole anisotropy, and reverse its sign.", "The finest k-mesh has 15,309 points. The directions' energies are summed on it by tetrahedra, which have no smearing but converge more slowly with the k-mesh. The density, the spin and orbital moments and the elements' shares have a Gaussian smearing of 0.1 eV. The PAW data and the cutoff, of 627 eV, are the defaults of the DFT code.", "The remaining notes are on the crystal's structure and ground state.", "The magnetic order is undecided, since the lowest states are too close to rank with confidence."]}, "run_times": {"this_property": ["r²SCAN single point (8 atoms, 567 k-points, spin-polarised): 63 s on 4 vCPUs (Intel Xeon).", "NumPy and SciPy, dipolar sum over the spin density: 7 s on 4 vCPUs (Intel Xeon).", "r²SCAN single point with force-theorem magnetic anisotropy, continued from the converged state, 2 runs (8 atoms, 567 k-points, spin-polarised): 9.6 min (4,536-point k-mesh for the non-self-consistent bands) and 23 min (15,309-point k-mesh for the non-self-consistent bands) on 4 vCPUs (Intel Xeon).", "Together these used 2.2 vCPU-hours."]}}